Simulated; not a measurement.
{"formula": "BaGaAlTe4", "space_group": "P4/nbm", "property": "point defect", "of": {"defect": "Ga vacancy"}, "method": {"name": "r²SCAN+rVV10 supercell at one k-point, searched from several starting structures in PBEsol, corrected for its size, and set against HSE06's band edges", "program": "VASP 6.6.1, with our DFT code for the band edges and the permittivity, and pydefect 0.10.1 for the correction", "known_error": "This sort of defect wasn't checked systematically, but donors' levels deeper than 0.1 eV were 0.4 eV from measured ones on average, and anion vacancies' 0.6 eV, and localised holes were up to 0.8 eV too deep; formation energies were 0.5 eV off for Schottky and Frenkel pairs, nearly all in halides, and a like calculation of neutral oxygen vacancies was 0.8 eV off."}, "notes": ["Charges from +3 to −3 were calculated, in a supercell of 56 atoms whose images lie 13.4 Å apart. There, at one mean-value k-point, away from Γ, VASP relaxed 42 defect structures with PBEsol, and then, with r²SCAN+rVV10, the best at each charge that the defect held. A relaxation stops, often at its first step in the second functional, once it is predicted to gain under 4 meV more in the first or 8 meV in the second, and that gain is counted. One that runs out of steps may have up to 50 meV left. The size correction (after Kumagai and Oba) uses a static permittivity of 9.3 to 11.8 by axis.", "The remaining notes are on the crystal's structure and ground state.", "The gap in r²SCAN+rVV10 is typically 20 to 30% too narrow, by our tests.", "With spin–orbit coupling a gap in r²SCAN+rVV10 is usually too narrow, so it needn't be nearer the real one than the gap without."], "caution": "Some of these results are doubtful; see the notes after them.", "structure": {"origin_choice": 2, "cell": {"a": 8.511, "c": 6.724}, "sites": [["Ba", "2a", 0.25, 0.25, 0], ["Ga", "2c", 0.75, 0.25, 0], ["Al", "2d", 0.75, 0.25, 0.5], ["Te", "8m", 0.0812, 0.9188, 0.2525]], "relaxed_in": "r²SCAN+rVV10", "starting_structure": "a calculated one, made by putting other elements into a structure from the Materials Project or the Crystallography Open Database and relaxing it with the learned potential PET-OMat"}, "values": {"host_band_gap_eV": 1.67, "stable_charges": null, "transition_levels": [{"charges": "+2/+1", "above_valence_band_eV": 0.33, "below_conduction_band_eV": 1.34}, {"charges": "+1/-1", "above_valence_band_eV": null, "below_conduction_band_eV": null}, {"charges": "-1/-2", "above_valence_band_eV": null, "below_conduction_band_eV": null}], "formation_energy_with_fermi_level_at_valence_band_top_eV": {"+2": 1.07, "+1": 1.4, "-1": 2.88, "-2": 4.11, "-3": 5.8}, "formation_energy_with_fermi_level_in_mid_gap_eV": 2.05, "growth_for_these_energies": {"favours_the_defect": "most", "chemical_potentials_from_elements_at_0_K_eV": {"Ga": -1.09}, "in_equilibrium_with": ["elemental Te", "solid BaAl₂Te₄ from the Materials Project", "solid BaTe₃ from the Materials Project"]}, "opposite_growth": {"chemical_potentials_from_elements_at_0_K_eV": {"Ga": -0.2}, "in_equilibrium_with": ["solid BaAl₂Te₄ from the Materials Project", "solid BaTe from the Materials Project", "solid GaTe from the Materials Project"], "adds_to_formation_energy_eV": 0.9}, "unpaired_electrons": {"+2": 1, "+1": 0, "-1": null, "-2": 1}, "capture_of_a_carrier": {"charge_before": 2, "captures": "electron", "zero_phonon_line_eV": 1.34, "relaxation_energy_eV": 0.45, "mean_phonon_energy_meV": null, "huang_rhys_factor": null, "classical_barrier_to_nonradiative_capture_eV": null, "emission_peak_if_radiative_eV": 0.89, "emission_width_at_300_K_eV": 0.36}}, "ground_state": {"method": "r²SCAN+rVV10", "program": "our DFT code", "energy_above_hull_meV_per_atom": 0, "magnetic_order": "none"}, "notes_on_the_results": {"notes": ["Aligned by the mean electrostatic potential, HSE06's valence-band top lies 0.20 eV below r²SCAN+rVV10's, and its conduction-band bottom 0.17 eV above r²SCAN+rVV10's, whose gap is 1.29 eV with the supercell's settings. These values leave out spin–orbit coupling, which narrows the ground state's gap by 0.25 eV. Unless it is said below, a deep level stays put while those edges move, so its depth changes by that edge's shift.", "The level (−1/−2) isn't settled, since if the localised hole comes out too deep, it comes out too near the valence band. The crossing (−1/−3) doesn't depend on that, and lies 1.46 eV above the valence-band top.", "At a charge of −3, its 4 nearest Te (at first 2.65 Å away) move about 0.2 Å outwards. At a charge of −1, its 4 nearest Te (at first 2.65 Å away) move by up to 0.5 Å outwards and 0.8 Å inwards, and two Te have formed a bond of 2.85 Å. At a charge of +1, one Ga atom nearby moves 1.3 Å towards the site, and then has 4 Te at 2.58 to 2.92 Å and 1 Al at 3.01 Å, and 4 atoms have between them formed 2 Te–Te bonds of 2.80 to 2.88 Å. At a charge of +2, with one unpaired electron and 76% of the atoms' spin on four Te, one Te atom nearby moves 2.5 Å, into the empty site, and then has 3 Te at 2.93 Å and 1 Al at 3.56 Å. At a charge of −2 the defect has the localised hole. It is shared by two Te, which close from 4.35 to 3.97 Å and hold 38% of its orbital each.", "At a charge of +2 the defect can capture an electron from the conduction-band bottom, which frees 1.34 eV. The atoms then rearrange, by 36.7 amu^½ Å in mass-weighted distance, and give 0.45 eV to phonons, so the emission peaks at 0.89 eV. Of that relaxation, 0.09 eV is the correction for the cell's size, mostly for the ions' polarisation beyond it. The motion and its forces are only those within the cell. An atom moves by 1.5 Å or more, so that distance is too long if a like site lies nearer. By the forces that set off that motion, the phonons' mean energy is 11 meV, and so the Huang–Rhys factor is 41. That makes the band 0.16 eV wide at half its height in the cold, and 0.36 eV at 300 K. The two states' parabolas cross 0.44 eV up, which is the classical barrier to capture without light. Any error in HSE06's gap passes into these energies. One pair of parabolas doesn't describe so long a move, so the phonons' energy, the Huang–Rhys factor and the barrier can't be trusted. In our tests in GaN, this method's emission peaks were 0.15 to 0.9 eV too low.", "At a charge of −1 or above, the vacancy's holes can bond the anions around it in many ways. So further starting structures brought those anions together, or moved one towards the empty site. The most promising new structures, if any, were also relaxed in r²SCAN+rVV10, and count where it finds them clearly lower. A still lower one isn't ruled out. The spin isn't settled, since with two unpaired electrons the charge of −1 lies only about 0.10 eV higher than with none.", "These further numbers aren't settled. States at a charge of +3 and 0 aren't counted, since this method can't put a further, loosely held hole on the same footing as the trapped first one. If they are counted, then by r²SCAN+rVV10's own states, at +3, +2, +1, 0, −1, −2 and −3, without the trapped one, (+3/+2) lies 0.03 eV above the valence-band top, (+1/0) lies 0.67 eV above the valence-band top and (0/−1) lies 0.81 eV above the valence-band top. With the Fermi level at (+1/−1), the uncounted state at a charge of 0 lies 0.07 eV below the two that cross there. That leaves the list of stable charges and the level (+1/−1) unsettled.", "The charge 0 came out stable among r²SCAN's own states, so the level that skips it may be false.", "These numbers aren't settled, and are only for information. The charges that came out stable are +2, +1, −1 and −2. Counted from the valence-band top, the runs put the level (+1/−1) at 0.74 eV and the level (−1/−2) at 1.23 eV.", "The size correction reaches 1.7 eV, so the energy at a charge of −3 is less sure. Each charge's spin was chosen at a k-point that splits degenerate levels, and in PBEsol unless another came close there, so a higher one may be the true one. At a charge of +2 it has in effect become Te on Ga's site beside a vacancy of Te. No barrier to that change was calculated, so a plain vacancy may persist, with other levels. Only the nearest neighbours are listed, so longer bonds may be left out."]}, "run_times": {"this_property": ["Our DFT code, r²SCAN single point, 2 runs (14 atoms): 13 s (24 k-points) and 21 s (72 k-points) on 4 vCPUs (AMD EPYC).", "Our DFT code, r²SCAN single point with band energies (14 atoms, 24 k-points, bands at 34 k-points): 16 s on 16 vCPUs (AMD EPYC).", "Our DFT code, r²SCAN single point with band energies, 2 runs (14 atoms, 24 k-points): 19 s (bands at 11 k-points) and 19 s (bands at 8 k-points) on 4 vCPUs (AMD EPYC).", "Our DFT code, HSE06 single point with band energies (14 atoms, 36 k-points, bands at 1 k-point): 3.0 min on 16 vCPUs (AMD EPYC).", "Our DFT code, r²SCAN single point with band energies (14 atoms, 54 k-points, bands at 4 k-points): 16 s on 4 vCPUs (AMD EPYC).", "Our DFT code, r²SCAN DFPT Γ-point phonons, permittivity and Born charges with their ground state (14 atoms, 54 k-points, further k-points of its own for the field's response): 78 s on 16 vCPUs (AMD EPYC).", "pydefect, finite-size charge corrections, 53 runs: 2 to 5 s each on 4 vCPUs, summing to 2.3 min.", "Its runs, timed or not, include those on the perfect crystal, and any on an element, but not those behind its hull of competing phases."]}}